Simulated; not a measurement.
{"formula": "C14H34N12O12S4", "space_group": "P-1", "property": "spin–orbit splittings at the band edges", "method": {"name": "r²SCAN with spin–orbit coupling", "program": "dft", "known_error": "In our tests on 11 semiconductors with no atom heavier than tellurium, r²SCAN's split-off energies were typically 5% under the measured ones (in Carrier and Wei, arXiv:cond-mat/0403409), while its gaps are usually too narrow, and its spin splittings have had only one test against measurement (Sakano et al., arXiv:1205.3005)."}, "notes": ["The bands, and so the gap, were made self-consistent with spin–orbit coupling, with no atom moved.", "The crystal has an inversion, which with time reversal keeps every level twofold, so no band's spins are split.", "Coordinates of k are in the reciprocal axes of the conventional cell.", "The remaining notes are on the crystal's structure and ground state.", "In a crystal of molecules, the gap in r²SCAN+rVV10 was typically 35 to 45% narrower than by G₀W₀ in our tests."], "values": {"r²SCAN_gap_without_the_coupling_eV": 4.33, "r²SCAN_gap_with_the_coupling_eV": 4.33, "valence_top_at": "zone-boundary point k = (0.5, 0, 0)", "conduction_bottom_at": "zone-boundary point k = (0.5, 0, 0)", "valence_spin_splitting_meV": 0, "valence_spin_splitting_coefficient_α_eV_Å": 0, "conduction_spin_splitting_meV": 0, "conduction_spin_splitting_coefficient_α_eV_Å": 0}, "structure": {"cell": {"a": 7.401, "b": 9.694, "c": 9.832, "alpha": 76.35, "beta": 82.81, "gamma": 87.52}, "sites": [["C", "2i", 0.0016, 0.3877, 0.1211], ["C", "2i", 0.0131, 0.2672, 0.2472], ["C", "2i", 0.0487, 0.7039, 0.2215], ["C", "2i", 0.1619, 0.448, 0.0455], ["C", "2i", 0.1643, 0.5591, 0.9262], ["C", "2i", 0.3439, 0.6173, 0.853], ["C", "2i", 0.4908, 0.1052, 0.6228], ["H", "2i", 0.0741, 0.4558, 0.6313], ["H", "2i", 0.105, 0.7385, 0.6737], ["H", "2i", 0.1028, 0.1676, 0.9177], ["H", "2i", 0.1354, 0.2743, 0.2966], ["H", "2i", 0.1601, 0.5419, 0.3559], ["H", "2i", 0.2255, 0.2933, 0.7911], ["H", "2i", 0.2058, 0.8323, 0.0658], ["H", "2i", 0.2182, 0.1152, 0.6059], ["H", "2i", 0.2332, 0.8843, 0.3913], ["H", "2i", 0.2892, 0.4059, 0.0826], ["H", "2i", 0.3265, 0.714, 0.1876], ["H", "2i", 0.3365, 0.729, 0.7993], ["H", "2i", 0.3397, 0.7407, 0.4967], ["H", "2i", 0.3513, 0.2449, 0.4837], ["H", "2i", 0.3532, 0.9637, 0.7827], ["H", "2i", 0.411, 0.0365, 0.2144], ["H", "2i", 0.4436, 0.606, 0.9279], ["O", "2i", 0.0182, 0.9911, 0.3355], ["O", "2i", 0.124, 0.9083, 0.8775], ["O", "2i", 0.2056, 0.0957, 0.1143], ["O", "2i", 0.3115, 0.5548, 0.6129], ["O", "2i", 0.382, 0.4081, 0.3341], ["O", "2i", 0.4533, 0.3766, 0.7873], ["N", "2i", 0.0436, 0.5996, 0.3399], ["N", "2i", 0.1049, 0.2439, 0.8274], ["N", "2i", 0.2067, 0.7595, 0.1583], ["N", "2i", 0.347, 0.84, 0.433], ["N", "2i", 0.3412, 0.1602, 0.5677], ["N", "2i", 0.4791, 0.9925, 0.7318], ["S", "2i", 0.0305, 0.0976, 0.2017], ["S", "2i", 0.4395, 0.5278, 0.7191]], "relaxed_in": "r²SCAN+rVV10", "starting_structure": "a measured one from the Crystallography Open Database"}, "ground_state": {"method": "r²SCAN+rVV10", "program": "dft", "energy_above_hull_meV_per_atom": 86, "magnetic_order": "none"}, "notes_on_the_results": {"notes": ["Without the coupling, neither edge is a threefold level that lies clear of the other bands, so no split-off energy is given."]}, "run_times": {"this_property": ["r²SCAN single point, 2 runs (76 atoms): 14 s (18 k-points) and 17 s (60 k-points) on 16 vCPUs (AMD EPYC).", "r²SCAN single point with band energies, 2 runs (76 atoms, 18 k-points): 15 s (bands at 38 k-points) and 35 s (bands at 96 k-points) on 16 vCPUs (AMD EPYC).", "r²SCAN+SOC single point with band energies (76 atoms, 18 k-points, with a search for the band edges over many further k-points): 23 s on 16 vCPUs (AMD EPYC).", "Together these used 28 vCPU-minutes."]}}